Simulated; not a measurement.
{"formula": "LaPt2GaAl", "space_group": "P4/nmm", "property": "plasma frequency and Fermi velocity", "method": {"name": "r²SCAN", "program": "The DFT code and BoltzTraP2 26.3.1", "known_error": "In our tests on 28 metals, its plasma frequencies missed the measured ones by 13% in the median and were mostly too high, most of all in the magnets Fe and FeSn, at 1.7 and 2.6 times the measured."}, "notes": ["BoltzTraP2 interpolated the bands from 660 irreducible k-points. The sums over the Fermi surface are at 300 K, without spin–orbit coupling. The plasma frequency is Drude's, unscreened. All electrons are taken to have one mean free path λ, which isn't calculated. Correlations that make electrons heavier are left out."], "values": {"plasma_frequency_eV": 4.59, "rms_fermi_velocity_1e5_m_per_s": 5.01, "resistivity_times_mean_free_path_1e-16_ohm_m2": 12.4, "lowest_plasma_frequency_eV": 2.44, "highest_plasma_frequency_eV": 5.35, "resistivity_times_mean_free_path_along_best_axis_1e-16_ohm_m2": 9.16, "resistivity_times_mean_free_path_along_worst_axis_1e-16_ohm_m2": 41.9}, "structure": {"origin_choice": 2, "cell": {"a": 4.413, "c": 10.037}, "sites": [["La", "2c", 0.25, 0.25, 0.2534], ["Pt", "2a", 0.75, 0.25, 0], ["Pt", "2c", 0.25, 0.25, 0.6326], ["Ga", "2b", 0.75, 0.25, 0.5], ["Al", "2c", 0.25, 0.25, 0.8787]], "relaxed_in": "r²SCAN", "starting_structure": "a calculated one from the Open Quantum Materials Database"}, "ground_state": {"method": "r²SCAN", "program": "dft", "energy_above_hull_meV_per_atom": 0, "magnetic_order": "none"}, "notes_on_the_results": {"notes": ["The plasma frequency is 5.35 eV in the ab plane and 2.44 along c, with a root mean square of 4.59. On their own k-mesh, these sums have 0.63 states per eV and atom at the Fermi level.", "The resistivity times λ is 9.16 × 10⁻¹⁶ Ω m² in the ab plane and 41.9 along c, with a harmonic mean of 12.4."]}, "run_times": {"this_property": ["r²SCAN single point with band energies (10 atoms, 256 k-points, bands at 50 k-points): 24 s on 4 vCPUs (AMD EPYC).", "r²SCAN single point with band energies, 6 runs (10 atoms, 256 k-points): from 12 s (bands at 115 k-points) to 23 s (bands at 660 k-points) on 16 vCPUs (AMD EPYC), summing to 1.7 min.", "BoltzTraP2, band interpolation and Boltzmann transport, 4 runs (10 atoms): from 5 s (8 bands, 50 irreducible k-points) to 8 s (9 bands, 660 irreducible k-points) on 4 vCPUs (Intel Xeon), summing to 23 s.", "Together these used 31 vCPU-minutes."]}}